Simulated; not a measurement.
{"formula": "BaNd2MnS5", "space_group": "I4/mcm", "property": "altermagnetism and spin splitting", "method": {"name": "r²SCAN", "program": "our DFT code", "known_error": "Its classing of a given order agreed with a second analysis for all 137 antiferromagnets in our tests, so it is as sure as the calculated order and structure."}, "notes": ["The class leaves out the moments of the 4f electrons that are held in the core, and so holds only while those have no order of their own.", "The remaining notes are on the crystal's structure and ground state.", "Nd is calculated as trivalent, with its 4f electrons held in the core, so their moment and levels are left out. Its PAW file is pslibrary's, regenerated with an added f projector that was set by agreement with VASP.", "r²SCAN can choose the wrong magnetic order, or give one to a crystal that really has none."], "caution": "The crystal's structure or ground state is in some doubt; see the notes after the results.", "structure": {"cell": {"a": 7.911, "c": 13.772}, "sites": [["Ba", "4a", 0, 0, 0.25], ["Nd", "8h", 0.1618, 0.6618, 0], ["Mn", "4b", 0, 0.5, 0.25], ["S", "4c", 0, 0, 0], ["S", "16l", 0.1509, 0.6509, 0.3668]], "relaxed_in": "r²SCAN", "starting_structure": "a measured one from the Crystallography Open Database"}, "values": {"is_altermagnet_without_4f_moments": false, "largest_spin_moment_within_a_sphere_without_4f_moments_μB": 3.99}, "ground_state": {"method": "r²SCAN", "program": "our DFT code", "energy_above_hull_meV_per_atom": 8, "magnetic_order_without_4f_moments": "antiferromagnetic"}, "notes_on_the_results": {"notes": ["In the calculated order, spins are opposed in all of the Mn–Mn pairs at 5.59 Å and in all at 6.89 Å. The real crystal's pattern can be another.", "It isn't an altermagnet, since an inversion takes one spin's atoms to the other's, which makes the two spins' bands the same at every k-point. None of the orders that were searched is one.", "The remaining notes are on the crystal's structure and ground state.", "Without a U, the gap in r²SCAN of a compound with moments on an open d shell can be several times too narrow."]}}